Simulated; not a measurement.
{"formula": "Pr6N3S4Br", "space_group": "Pnma", "property": "band gap under pressure", "method": {"name": "r²SCAN, from cells of slightly less and more volume with the shape and atoms relaxed, at 0 K", "program": "our DFT code", "known_error": "In our tests of r²SCAN on nine mostly stiff crystals without moments, the gap's dE/d ln V was on average 1.0 eV from the measured one and its dE/dP 7 meV per GPa, though a soft crystal's error per GPa can be many times that; none of those tests used our PAW files with 4f in the core."}, "notes": ["With 4f held in the core, the band edges are those of the other electrons, and the real crystal may have a 4f level between them.", "The remaining notes are on the crystal's structure and ground state.", "Pr is calculated as trivalent, with its 4f electrons held in the core, so their moment and levels are left out. Its PAW file is pslibrary's, regenerated with an added f projector that was set by agreement with VASP.", "The gap in r²SCAN is typically 20 to 30% too narrow, by our tests."], "caution": "Some of these results are doubtful; see the notes after them.", "values": {"gap_slope_with_pressure_meV_per_GPa": -5.3, "gap_slope_with_log_volume_eV": 0.4, "least_direct_gap_slope_with_log_volume_eV": 0.06, "hydrostatic_bulk_modulus_GPa": 75.6}, "structure": {"cell": {"a": 11.599, "b": 4.066, "c": 27.593}, "sites": [["Pr", "4c", 0.0581, 0.25, 0.078], ["Pr", "4c", 0.0615, 0.25, 0.8072], ["Pr", "4c", 0.0994, 0.25, 0.5356], ["Pr", "4c", 0.1251, 0.25, 0.2835], ["Pr", "4c", 0.2549, 0.25, 0.6711], ["Pr", "4c", 0.2515, 0.25, 0.9359], ["N", "4c", 0.3867, 0.25, 0.7379], ["N", "4c", 0.4014, 0.25, 0.9861], ["N", "4c", 0.4381, 0.25, 0.6254], ["S", "4c", 0.2935, 0.25, 0.1023], ["S", "4c", 0.3095, 0.25, 0.3622], ["S", "4c", 0.357, 0.25, 0.4942], ["S", "4c", 0.3646, 0.25, 0.2355], ["Br", "4c", 0.4613, 0.25, 0.8627]], "relaxed_in": "r²SCAN", "starting_structure": "a measured one from the Crystallography Open Database"}, "ground_state": {"method": "r²SCAN", "program": "our DFT code", "energy_above_hull_meV_per_atom": 0, "band_gap_eV": 1.51, "magnetic_order_without_4f_moments": "none"}, "notes_on_the_results": {"notes": ["With 2% less and more volume (steps of 0.02 in ln V), and the shape and atoms relaxed, the pressure changes by +1.58 and −1.44 GPa, which is a bulk modulus of 75.6 GPa. Each 1% of volume changes a by 0.45%, b by 0.24% and c by 0.32%.", "The r²SCAN gap changes by −9 meV when squeezed and by +7 meV when stretched, so dE/d ln V is 0.40 eV and dE/dP is −5.3 meV per GPa.", "The least direct gap changes by −3 meV when squeezed and by 0 meV when stretched, so its dE/d ln V is 0.06 eV and its dE/dP is −0.8 meV per GPa. The two sides differ, so that slope is rough.", "A slope of under 1 eV in the volume is within the method's error, so even its sign is unsure."]}, "run_times": {"this_property": ["Our DFT code, r²SCAN relaxation in a fixed cell, 6 runs (56 atoms, 28 k-points): from 57 s to 3.0 min (both of those: 5 steps) on 16 vCPUs, summing to 12 min.", "Our DFT code, r²SCAN single point with band energies, 3 runs (56 atoms, 10 k-points, bands at 15 k-points): 27 to 47 s each on 16 vCPUs (Intel Xeon), summing to 2.0 min.", "Together these used 3.6 vCPU-hours."]}}